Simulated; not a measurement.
{"formula": "AgPdSnS4", "space_group": "Imma", "property": "magnetic ground state among collinear orders", "method": {"name": "r²SCAN", "program": "dft", "known_error": "On metals with no moment on V to Ni or in an f shell in our tests, it told rightly whether a magnet has a net moment or is an antiferromagnet in 4 of 7, gave moments to 7 of 18 that have no magnetic order, and made weak magnets' moments several times too large. Its competing phases and elements may have used any of our builds. Put on one zero, their energies agreed within 0.13 meV per atom in nine of ten, but about one magnetic run in fifty ended in another state."}, "notes": ["The moments are spins alone, and a site's is that within a sphere whose radius is about 0.4 of its atom's shortest bond.", "A label such as S1 counts that element's sites, in the structure's order.", "The values with spin–orbit coupling rest on a further run, with no atom moved and the spins started along c. All the others leave it out."], "caution": "Some of these results are doubtful; see the notes after them.", "structure": {"cell": {"a": 7.5, "b": 7.561, "c": 10.278}, "sites": [["Ag", "4e", 0, 0.25, 0.6409], ["Pd", "4c", 0.25, 0.25, 0.25], ["Sn", "4a", 0, 0, 0], ["S", "8h", 0, 0.0344, 0.245], ["S", "8i", 0.2367, 0.25, 0.0143]], "relaxed_in": "r²SCAN", "starting_structure": "a calculated one from the Alexandria database"}, "values": {"magnetic_order": "antiferromagnetic", "kind_of_order_is_decided_in_this_method": false, "net_moment_μB_per_formula_unit": 0.0, "site_moments_μB": {"Pd": [0.24, -0.24], "S1": [0.07, -0.07]}, "with_spin_orbit": {"sizes_of_spin_moments_μB": {"Pd": 0.15}}, "without_it_on_the_same_k_points": {"sizes_of_spin_moments_μB": {"Pd": 0.16}}, "list_of_orders": [{"order": "the ground state's order (spins opposed in half of the Pd–Pd pairs at 6.38 Å)", "energy_meV_per_magnetic_atom": -3.9}, {"order": "no moments", "energy_meV_per_magnetic_atom": 0}]}, "ground_state": {"method": "r²SCAN", "program": "dft", "energy_above_hull_meV_per_atom": 19}, "notes_on_the_results": {"notes": ["By their coarse meshes of k-points, the list's energies can be several meV off.", "The magnetic order is undecided, since the lowest states are too close to rank with confidence. The values are for one of them. Spins are parallel out to 3.75 Å, and opposed in half of the Pd–Pd pairs at 6.38 Å and in half at 7.40 Å. The spins form alternating (011) layers, 6.1 Å apart. Only some starts reach its moments, and DFT often gives such a metal moments that the real one lacks, so this one's may not be real.", "This is the lowest state found from nine collinear starts. The list's distances and energies, per Pd, are from rougher runs with fewer k-points, on the structure relaxed from parallel spins. With the full k-points, and relaxed only where that promised a gain, this state lies 3.4 meV per Pd below the state without moments. Relaxing this order promised next to no gain, so its structure is the one to which the parallel start relaxed."]}}